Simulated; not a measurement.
{"formula": "BaSrMgSb2", "space_group": "Cmc2_1", "property": "Mössbauer parameters", "of": {"nucleus": "121Sb"}, "method": {"name": "r²SCAN+rVV10", "program": "dft", "known_error": "In our tests its isomer shifts missed 16 measured ones by 0.5 mm/s on average, and its quadrupole couplings missed 83 measured ones of various elements, three of them Sb's, by 10% in the median."}, "notes": ["The parameters are for atoms at rest. Velocities are for the γ ray of 37.13 keV. The coupling is eQVzz, for the ground level's tabulated quadrupole moment Q of −543 mb (Stone, IAEA, INDC(NDS)-0833, 2021). A site's number counts its element's sites in the structure's order.", "The isomer shift is against InSb, from the density at the nucleus by a straight line that is fitted to the measured shifts of 16 sites. In our tests that line put InSb itself at +0.47 mm/s, and not at zero. How well it ranks similar crystals hasn't been tested.", "Spin–orbit coupling is left out, which can move the gradients at and beside Sb. In our tests it moved some heavy elements' by next to nothing, and Bi's in Bi₂Se₃ by over half.", "The remaining notes are on the crystal's structure and ground state.", "Without spin–orbit coupling, a narrow gap in r²SCAN+rVV10 of a compound of Sb, Te, Hg or Tl can be too wide as well as too narrow.", "With spin–orbit coupling a gap in r²SCAN+rVV10 is usually too narrow, so it needn't be nearer the real one than the gap without."], "values": {"sites": {"Sb1": {"isomer_shift_mm_per_s": 1.24, "quadrupole_coupling_mm_per_s": 3.94, "Vzz_1e21_V_per_m2": -8.98, "asymmetry": 0.01, "Vzz_axis": "at 81° to its shortest bond (to Mg)"}, "Sb2": {"isomer_shift_mm_per_s": 1.38, "quadrupole_coupling_mm_per_s": -4.38, "Vzz_1e21_V_per_m2": 10.0, "asymmetry": 0.64, "Vzz_axis": "at 40° to its shortest bond (to Mg)"}}, "mean_isomer_shift_mm_per_s": 1.31}, "structure": {"cell": {"a": 4.859, "b": 18.619, "c": 7.819}, "sites": [["Ba", "4a", 0, 0.2013, 0], ["Sr", "4a", 0, 0.0248, 0.3027], ["Mg", "4a", 0, 0.4072, 0.1441], ["Sb", "4a", 0, 0.1652, 0.5544], ["Sb", "4a", 0, 0.4401, 0.5157]], "relaxed_in": "r²SCAN+rVV10", "starting_structure": "a calculated one, made by putting other elements into a structure from the Materials Project or the Crystallography Open Database and relaxing it with the learned potential PET-OMat"}, "ground_state": {"method": "r²SCAN+rVV10", "program": "dft", "energy_above_hull_meV_per_atom": 0, "magnetic_order": "none"}, "notes_on_the_results": {"notes": ["By Löwdin's projections, Sb1's valence shell holds 1.60 s and 4.33 p electrons, of which the p orbital along the axis of Vzz holds 1.47 electrons, and the two across it 1.43 each on average; Sb2's valence shell holds 1.53 s and 4.24 p electrons, of which the p orbital along the axis of Vzz holds 1.40 electrons, and the two across it 1.42 each on average. These counts move charge from anions to cations, so they compare only between sites with like neighbours, and to about 0.03 electron. In our tests an imbalance of under 0.2 electron followed the gradient poorly. In a few test crystals an s electron was worth about −19 mm/s of shift, and a p electron +1."]}, "run_times": {"this_property": ["r²SCAN+rVV10 single point with electric field gradients (10 atoms, 144 k-points): 32 s on 4 vCPUs (AMD EPYC).", "r²SCAN+rVV10 single point (10 atoms, 144 k-points): 42 s on 4 vCPUs (AMD EPYC).", "Together these used 4.9 vCPU-minutes."]}}